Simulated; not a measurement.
{"formula": "Mg2ZnP2", "space_group": "P3m1", "property": "refractive index and optical absorption", "method": {"name": "r²SCAN by independent particles, moved to HSE06's gap, without excitons, local fields, phonons or spin–orbit coupling", "program": "dft", "known_error": "In our tests on 54 crystals with direct gaps over 1.2 eV, it missed the refractive index measured below the gap by 3% on average, while Abbe numbers were about a quarter too high, and absorption near the edge was often only half the measured."}, "notes": ["The onsets share the error of HSE06's gap. In our tests on 150 semiconductors to which it gave 1 to 4 eV, HSE06 missed the measured gap by 0.3 eV on average, and was up to about 1 eV too narrow in ionic ones.", "The remaining notes are on the crystal's structure and ground state.", "The gap in r²SCAN is typically 20 to 30% too narrow, by our tests."], "values": {"refractive_index_at_long_wavelengths": 3.02, "electronic_permittivity": 9.1, "refractive_index_at_589_nm": 3.39, "refractive_index_at_589_nm_by_polarisation": {"across c": 3.34, "along c": 3.48}, "birefringence_at_long_wavelengths": 0.088, "birefringence_at_589_nm": 0.139, "abbe_number": null, "onset_of_direct_absorption_at_1_per_μm_eV": 2.35, "onset_above_band_gap_eV": 0.7, "onset_of_direct_absorption_at_10_per_μm_eV": 2.99, "direct_absorption_at_589_nm_per_μm": 0, "efficiency_of_an_ideal_solar_cell_0.5_μm_thick_by_direct_absorption_percent": 9.8}, "structure": {"cell": {"a": 4.015, "c": 6.551}, "sites": [["Mg", "1a", 0, 0, 0], ["Mg", "1b", "1/3", "2/3", 0.3596], ["Zn", "1c", "2/3", "1/3", 0.7272], ["P", "1a", 0, 0, 0.6099], ["P", "1c", "2/3", "1/3", 0.1335]], "relaxed_in": "r²SCAN", "starting_structure": "a calculated one from the Materials Project"}, "ground_state": {"method": "r²SCAN", "program": "dft", "energy_above_hull_meV_per_atom": 15, "magnetic_order": "none"}, "notes_on_the_results": {"notes": ["Every transition is moved up by 0.32 eV, which makes the least direct gap 2.21 eV, as in HSE06. The band gap in HSE06 is 1.65 eV, and without phonons nothing is absorbed between the two.", "The transition across r²SCAN's least direct gap, at Γ, is allowed: its Kane energy 2|p|²/m is 1.97 eV, as a mean over polarisations (0.00 across c and 5.9 along c). Another strong transition lies only 0.09 eV higher, and isn't counted.", "The polarisations' onsets lie close together: their spread, from where one reaches 1 per μm to where all do, is 0.03 eV.", "Up to 9 eV, the mean ε₂, smoothed, has a peak of 20 at 4.4 eV.", "The mean index rises by 0.3551 from 656 to 486 nm, for an Abbe number of 6.7, which doesn't count, since the crystal absorbs at or near those wavelengths.", "Sunlight (AM1.5G) offers 24.1 mA/cm² above the band gap of 1.65 eV, of which a film 500 nm thick on a mirror, with no reflection at its front, absorbs 8.1 by direct transitions. With only the radiative loss of a perfect absorber with that gap, a film's efficiency would be 9.8%. With so indirect a gap a real film also absorbs with a phonon's help, as silicon does, and could be far more efficient."]}, "run_times": {"this_property": ["HSE06 single point with band energies (5 atoms, 196 k-points, bands at 4 k-points): 12 s on 16 vCPUs (AMD EPYC).", "r²SCAN single point with independent-particle optics, 2 runs (5 atoms, 240 k-points): 9 s (1 k-point for the optics, 9 empty bands) and 40 s (19 empty bands) on 4 vCPUs (AMD EPYC).", "Together these used 6.5 vCPU-minutes."]}}